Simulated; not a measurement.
{"material": "amorphous MgZrO₃ on 4H-SiC", "family": "amorphous insulators on GaN and silicon carbide", "design": {"channel": "4H-SiC", "host": "Mg", "guest": "Zr", "share": 0.5, "nitrogen": 0}, "what": "one periodic stack of amorphous MgZrO₃ and 4H-SiC(0001), with two interfaces", "formula": "Mg21Zr21C120H24O75Si120", "method": "Quenched from the melt with the learned potential PET-MAD, and partly relaxed in r²SCAN with the channel's inner planes held. The barriers use this stack's line-up, HSE06 edges for the channel, and dielectric-dependent PBE0 edges for the vibrating glass. The channel is two mirrored halves, whose backs are capped with hydrogen and face each other across a gap.", "check_against_measurements": {"summary": "Barriers for holes were compared with 18 photoemission values from three groups, mostly of simple oxides on GaN. A change of insulator within one group's values was 0.63 eV off, against 1.03 eV for predicting no change, but among the metal oxides alone it was hardly better than predicting no change. Barriers for electrons failed the same check (1.6 eV off, no better than no change), and oxynitrides, the interface's own dipole and the other properties are unchecked.", "properties": {"barrier for holes": {"bar": "missed, with an error in a change of 0.63 eV, where 0.5 was allowed and predicting no change gives 1.03", "least_change_taken_as_resolved": "0.65 eV"}}, "failed": {"barrier for electrons": "an error in a change of 1.63 eV, against a bar of 0.50 and 1.60 for predicting no change"}}, "caveats": ["The hybrid's gaps of these glasses can miss those of real films by about 2 eV either way. Silica's is 9.9 eV against a measured 8.9 (Afanas'ev and Stesmans, 2000), and MgO's barriers on GaN are 2.3 eV for holes and 0.1 for electrons, against a measured 1.2 and 2.8 (Supardan and colleagues, 2019)."], "caution": "Some of these results are doubtful; see the notes after them.", "quench_ps": 13.8, "barriers_ev": {"electrons": 0.125, "holes": 2.701}, "r2scan_gap_at_one_k_point_ev": 2.65, "largest_force_left_ev_angstrom": 0.072, "structure_from_learned_potential": {"lattice_angstrom": [[9.228, 5.328, 0.0], [-9.228, 5.328, 0.0], [0.0, 0.0, 44.724]], "sites_fractional": [["Si", 0.9997, 0.5008, 0.6148], ["Si", 0.1672, 0.8369, 0.6133], ["Si", 0.0015, 0.0035, 0.6123], ["Si", 0.1684, 0.3374, 0.6108], ["Si", 0.3307, 0.6722, 0.6111], ["Si", 0.3355, 0.1705, 0.613], ["Si", 0.5008, 0.5018, 0.6121], ["Si", 0.6648, 0.8354, 0.6127], ["Si", 0.4986, 0.0031, 0.6123], ["Si", 0.6694, 0.339, 0.6146], ["Si", 0.8312, 0.6679, 0.6143], ["Si", 0.8346, 0.1706, 0.6127], ["C", 0.1635, 0.6683, 0.5988], ["C", 0.3336, 0.0021, 0.5982], ["C", 0.1669, 0.1688, 0.5981], ["C", 0.3354, 0.5051, 0.5985], ["C", 0.5006, 0.8371, 0.5982], ["C", 0.5033, 0.3371, 0.5991], ["C", 0.6666, 0.6698, 0.5989], ["C", 0.8329, 0.0023, 0.5994], ["C", 0.6677, 0.1709, 0.5999], ["C", 0.8339, 0.5032, 0.5997], ["C", 0.9984, 0.8348, 0.5997], ["C", 0.9994, 0.3348, 0.5985], ["Si", 0.1655, 0.6668, 0.5567], ["Si", 0.3333, 0.0001, 0.5565], ["Si", 0.1665, 0.1665, 0.5563], ["Si", 0.3339, 0.5009, 0.5562], ["Si", 0.5001, 0.834, 0.5562], ["Si", 0.5011, 0.334, 0.5567], ["Si", 0.6668, 0.6671, 0.5566], ["Si", 0.8333, 0.0005, 0.5566], ["Si", 0.6669, 0.168, 0.5569], ["Si", 0.8334, 0.5007, 0.5572], ["Si", 0.9996, 0.8332, 0.5569], ["Si", 0.9994, 0.3335, 0.5564], ["C", 0.1667, 0.5, 0.5425], ["C", 0.3333, 0.8333, 0.5425], ["C", 0.1667, 1.0, 0.5425], ["C", 0.3333, 0.3333, 0.5425], ["C", 0.5, 0.6667, 0.5425], ["C", 0.5, 0.1667, 0.5425], ["C", 0.6667, 0.5, 0.5425], ["C", 0.8333, 0.8333, 0.5425], ["C", 0.6667, 1.0, 0.5425], ["C", 0.8333, 0.3333, 0.5425], ["C", 0.0, 0.6667, 0.5425], ["C", 0.0, 0.1667, 0.5425], ["Si", 0.1667, 0.5, 0.5001], ["Si", 0.3333, 0.8333, 0.5001], ["Si", 0.1667, 1.0, 0.5001], ["Si", 0.3333, 0.3333, 0.5001], ["Si", 0.5, 0.6667, 0.5001], ["Si", 0.5, 0.1667, 0.5001], ["Si", 0.6667, 0.5, 0.5001], ["Si", 0.8333, 0.8333, 0.5001], ["Si", 0.6667, 1.0, 0.5001], ["Si", 0.8333, 0.3333, 0.5001], ["Si", 0.0, 0.6667, 0.5001], ["Si", 0.0, 0.1667, 0.5001], ["C", 0.1667, 0.6667, 0.486], ["C", 0.3333, 0.0, 0.486], ["C", 0.1667, 0.1667, 0.486], ["C", 0.3333, 0.5, 0.486], ["C", 0.5, 0.8333, 0.486], ["C", 0.5, 0.3333, 0.486], ["C", 0.6667, 0.6667, 0.486], ["C", 0.8333, 0.0, 0.486], ["C", 0.6667, 0.1667, 0.486], ["C", 0.8333, 0.5, 0.486], ["C", 0.0, 0.8333, 0.486], ["C", 0.0, 0.3333, 0.486], ["Si", 0.1667, 0.6667, 0.4438], ["Si", 0.3333, 0.0, 0.4438], ["Si", 0.1667, 0.1667, 0.4438], ["Si", 0.3333, 0.5, 0.4438], ["Si", 0.5, 0.8333, 0.4438], ["Si", 0.5, 0.3333, 0.4438], ["Si", 0.6667, 0.6667, 0.4438], ["Si", 0.8333, 0.0, 0.4438], ["Si", 0.6667, 0.1667, 0.4438], ["Si", 0.8333, 0.5, 0.4438], ["Si", 0.0, 0.8333, 0.4438], ["Si", 0.0, 0.3333, 0.4438], ["C", 1.0, 0.5, 0.4299], ["C", 0.1667, 0.8333, 0.4299], ["C", 0.0, 0.0, 0.4299], ["C", 0.1667, 0.3333, 0.4299], ["C", 0.3333, 0.6667, 0.4299], ["C", 0.3333, 0.1667, 0.4299], ["C", 0.5, 0.5, 0.4299], ["C", 0.6667, 0.8333, 0.4299], ["C", 0.5, 1.0, 0.4299], ["C", 0.6667, 0.3333, 0.4299], ["C", 0.8333, 0.6667, 0.4299], ["C", 0.8333, 0.1667, 0.4299], ["Si", 1.0, 0.5, 0.3875], ["Si", 0.1667, 0.8333, 0.3875], ["Si", 0.0, 0.0, 0.3875], ["Si", 0.1667, 0.3333, 0.3875], ["Si", 0.3333, 0.6667, 0.3875], ["Si", 0.3333, 0.1667, 0.3875], ["Si", 0.5, 0.5, 0.3875], ["Si", 0.6667, 0.8333, 0.3875], ["Si", 0.5, 1.0, 0.3875], ["Si", 0.6667, 0.3333, 0.3875], ["Si", 0.8333, 0.6667, 0.3875], ["Si", 0.8333, 0.1667, 0.3875], ["C", 0.1667, 0.6667, 0.3734], ["C", 0.3333, 0.0, 0.3734], ["C", 0.1667, 0.1667, 0.3734], ["C", 0.3333, 0.5, 0.3734], ["C", 0.5, 0.8333, 0.3734], ["C", 0.5, 0.3333, 0.3734], ["C", 0.6667, 0.6667, 0.3734], ["C", 0.8333, 0.0, 0.3734], ["C", 0.6667, 0.1667, 0.3734], ["C", 0.8333, 0.5, 0.3734], ["C", 0.0, 0.8333, 0.3734], ["C", 0.0, 0.3333, 0.3734], ["H", 0.1667, 0.6667, 0.3495], ["H", 0.3333, 0.0, 0.3495], ["H", 0.1667, 0.1667, 0.3495], ["H", 0.3333, 0.5, 0.3495], ["H", 0.5, 0.8333, 0.3495], ["H", 0.5, 0.3333, 0.3495], ["H", 0.6667, 0.6667, 0.3495], ["H", 0.8333, 0.0, 0.3495], ["H", 0.6667, 0.1667, 0.3495], ["H", 0.8333, 0.5, 0.3495], ["H", 0.0, 0.8333, 0.3495], ["H", 0.0, 0.3333, 0.3495], ["Si", 0.9945, 0.4957, 0.9988], ["Si", 0.1661, 0.8329, 0.9986], ["Si", 0.007, 0.0047, 1.0], ["Si", 0.168, 0.3359, 0.9987], ["Si", 0.3351, 0.6675, 0.0004], ["Si", 0.3403, 0.1735, 0.9999], ["Si", 0.5028, 0.5028, 0.0019], ["Si", 0.6721, 0.8368, 0.0005], ["Si", 0.4998, 0.9996, 0.9993], ["Si", 0.6662, 0.3339, 0.9999], ["Si", 0.833, 0.667, 0.9981], ["Si", 0.8339, 0.1666, 0.9994], ["C", 0.1651, 0.665, 0.0127], ["C", 0.3333, 0.0011, 0.013], ["C", 0.1718, 0.1718, 0.0137], ["C", 0.3336, 0.5008, 0.0141], ["C", 0.5018, 0.8344, 0.014], ["C", 0.5038, 0.3364, 0.0148], ["C", 0.6691, 0.669, 0.0144], ["C", 0.8381, 0.0034, 0.0137], ["C", 0.667, 0.1668, 0.0133], ["C", 0.8325, 0.5001, 0.0134], ["C", 0.0012, 0.8341, 0.0133], ["C", 0.0003, 0.3331, 0.0134], ["Si", 0.166, 0.6663, 0.0557], ["Si", 0.3329, 1.0, 0.0558], ["Si", 0.1675, 0.1677, 0.056], ["Si", 0.333, 0.5, 0.0564], ["Si", 0.5002, 0.8335, 0.0562], ["Si", 0.5008, 0.3337, 0.0567], ["Si", 0.6675, 0.6673, 0.0564], ["Si", 0.8343, 0.0008, 0.0562], ["Si", 0.6667, 0.1667, 0.056], ["Si", 0.8332, 0.5002, 0.0559], ["Si", 0.0002, 0.8333, 0.0557], ["Si", 0.0, 0.3332, 0.0559], ["C", 0.1667, 0.5, 0.0703], ["C", 0.3333, 0.8333, 0.0703], ["C", 0.1667, 1.0, 0.0703], ["C", 0.3333, 0.3333, 0.0703], ["C", 0.5, 0.6667, 0.0703], ["C", 0.5, 0.1667, 0.0703], ["C", 0.6667, 0.5, 0.0703], ["C", 0.8333, 0.8333, 0.0703], ["C", 0.6667, 1.0, 0.0703], ["C", 0.8333, 0.3333, 0.0703], ["C", 0.0, 0.6667, 0.0703], ["C", 0.0, 0.1667, 0.0703], ["Si", 0.1667, 0.5, 0.1126], ["Si", 0.3333, 0.8333, 0.1126], ["Si", 0.1667, 1.0, 0.1126], ["Si", 0.3333, 0.3333, 0.1126], ["Si", 0.5, 0.6667, 0.1126], ["Si", 0.5, 0.1667, 0.1126], ["Si", 0.6667, 0.5, 0.1126], ["Si", 0.8333, 0.8333, 0.1126], ["Si", 0.6667, 1.0, 0.1126], ["Si", 0.8333, 0.3333, 0.1126], ["Si", 0.0, 0.6667, 0.1126], ["Si", 0.0, 0.1667, 0.1126], ["C", 0.1667, 0.6667, 0.1267], ["C", 0.3333, 0.0, 0.1267], ["C", 0.1667, 0.1667, 0.1267], ["C", 0.3333, 0.5, 0.1267], ["C", 0.5, 0.8333, 0.1267], ["C", 0.5, 0.3333, 0.1267], ["C", 0.6667, 0.6667, 0.1267], ["C", 0.8333, 0.0, 0.1267], ["C", 0.6667, 0.1667, 0.1267], ["C", 0.8333, 0.5, 0.1267], ["C", 0.0, 0.8333, 0.1267], ["C", 0.0, 0.3333, 0.1267], ["Si", 0.1667, 0.6667, 0.1689], ["Si", 0.3333, 0.0, 0.1689], ["Si", 0.1667, 0.1667, 0.1689], ["Si", 0.3333, 0.5, 0.1689], ["Si", 0.5, 0.8333, 0.1689], ["Si", 0.5, 0.3333, 0.1689], ["Si", 0.6667, 0.6667, 0.1689], ["Si", 0.8333, 0.0, 0.1689], ["Si", 0.6667, 0.1667, 0.1689], ["Si", 0.8333, 0.5, 0.1689], ["Si", 0.0, 0.8333, 0.1689], ["Si", 0.0, 0.3333, 0.1689], ["C", 1.0, 0.5, 0.1828], ["C", 0.1667, 0.8333, 0.1828], ["C", 0.0, 0.0, 0.1828], ["C", 0.1667, 0.3333, 0.1828], ["C", 0.3333, 0.6667, 0.1828], ["C", 0.3333, 0.1667, 0.1828], ["C", 0.5, 0.5, 0.1828], ["C", 0.6667, 0.8333, 0.1828], ["C", 0.5, 1.0, 0.1828], ["C", 0.6667, 0.3333, 0.1828], ["C", 0.8333, 0.6667, 0.1828], ["C", 0.8333, 0.1667, 0.1828], ["Si", 1.0, 0.5, 0.2252], ["Si", 0.1667, 0.8333, 0.2252], ["Si", 0.0, 0.0, 0.2252], ["Si", 0.1667, 0.3333, 0.2252], ["Si", 0.3333, 0.6667, 0.2252], ["Si", 0.3333, 0.1667, 0.2252], ["Si", 0.5, 0.5, 0.2252], ["Si", 0.6667, 0.8333, 0.2252], ["Si", 0.5, 1.0, 0.2252], ["Si", 0.6667, 0.3333, 0.2252], ["Si", 0.8333, 0.6667, 0.2252], ["Si", 0.8333, 0.1667, 0.2252], ["C", 0.1667, 0.6667, 0.2393], ["C", 0.3333, 0.0, 0.2393], ["C", 0.1667, 0.1667, 0.2393], ["C", 0.3333, 0.5, 0.2393], ["C", 0.5, 0.8333, 0.2393], ["C", 0.5, 0.3333, 0.2393], ["C", 0.6667, 0.6667, 0.2393], ["C", 0.8333, 0.0, 0.2393], ["C", 0.6667, 0.1667, 0.2393], ["C", 0.8333, 0.5, 0.2393], ["C", 0.0, 0.8333, 0.2393], ["C", 0.0, 0.3333, 0.2393], ["H", 0.1667, 0.6667, 0.2632], ["H", 0.3333, 0.0, 0.2632], ["H", 0.1667, 0.1667, 0.2632], ["H", 0.3333, 0.5, 0.2632], ["H", 0.5, 0.8333, 0.2632], ["H", 0.5, 0.3333, 0.2632], ["H", 0.6667, 0.6667, 0.2632], ["H", 0.8333, 0.0, 0.2632], ["H", 0.6667, 0.1667, 0.2632], ["H", 0.8333, 0.5, 0.2632], ["H", 0.0, 0.8333, 0.2632], ["H", 0.0, 0.3333, 0.2632], ["Zr", 0.5667, 0.8285, 0.7958], ["O", 0.5292, 0.8431, 0.9118], ["O", 0.7298, 0.949, 0.7636], ["O", 0.505, 0.5082, 0.6495], ["Mg", 0.9692, 0.7297, 0.8239], ["Zr", 0.9751, 0.6897, 0.7345], ["O", 0.9374, 0.1458, 0.8605], ["O", 0.6592, 0.3303, 0.9624], ["Zr", 0.4111, 0.6542, 0.8839], ["O", 0.3355, 0.1726, 0.6482], ["O", 0.9136, 0.9265, 0.9104], ["O", 0.165, 0.065, 0.8638], ["O", 0.6851, 0.1564, 0.7104], ["O", 0.0091, 0.0758, 0.7556], ["Mg", 0.3055, 0.2944, 0.8677], ["O", 0.4024, 0.8404, 0.8612], ["O", 0.3161, 0.5115, 0.7051], ["O", 0.0111, 0.8533, 0.7071], ["O", 0.0009, 0.0073, 0.6501], ["Mg", 0.1496, 0.494, 0.9398], ["O", 0.9781, 0.4719, 0.962], ["O", 0.1653, 0.8274, 0.9613], ["O", 0.2408, 0.2788, 0.8194], ["O", 0.2396, 0.4391, 0.8707], ["O", 0.4659, 0.9737, 0.7568], ["O", 0.6878, 0.734, 0.8034], ["O", 0.4774, 0.8297, 0.698], ["Mg", 0.1944, 0.0195, 0.6716], ["O", 0.1738, 0.8485, 0.6495], ["Mg", 0.153, 0.0754, 0.82], ["Zr", 0.8756, 0.4059, 0.801], ["O", 0.2755, 0.9383, 0.9055], ["O", 0.2339, 0.4255, 0.7605], ["O", 0.3369, 0.6656, 0.963], ["Zr", 0.6727, 0.3821, 0.86], ["O", 0.5337, 0.137, 0.8645], ["O", 0.1702, 0.3408, 0.6473], ["Mg", 0.9811, 0.836, 0.9423], ["O", 0.9625, 0.9114, 0.8215], ["O", 0.5085, 0.5659, 0.9072], ["O", 0.5015, 0.6909, 0.7508], ["O", 0.8342, 0.6695, 0.9622], ["O", 0.6783, 0.8407, 0.9642], ["Zr", 0.6604, 0.4886, 0.6824], ["Mg", 0.3736, 0.7735, 0.7392], ["Mg", 0.8497, 0.836, 0.6759], ["O", 0.9875, 0.3961, 0.9068], ["O", 0.6706, 0.3655, 0.8026], ["Mg", 0.6967, 0.7985, 0.7321], ["O", 0.4319, 0.6379, 0.8321], ["O", 0.8179, 0.9867, 0.7019], ["O", 0.7964, 0.5999, 0.8483], ["O", 0.3403, 0.7553, 0.791], ["O", 0.9038, 0.3051, 0.7668], ["O", 0.2538, 0.647, 0.9089], ["Mg", 0.4905, 0.1369, 0.7285], ["O", 0.0243, 0.0153, 0.9634], ["Zr", 0.6221, 0.9976, 0.8687], ["Zr", 0.4553, 0.6414, 0.675], ["Zr", 0.9219, 0.957, 0.8676], ["O", 0.6603, 0.837, 0.6501], ["Zr", 0.5112, 0.3751, 0.9329], ["O", 0.5211, 0.3749, 0.7162], ["O", 0.814, 0.666, 0.651], ["Zr", 0.8623, 0.135, 0.7416], ["O", 0.8379, 0.5179, 0.7059], ["O", 0.9246, 0.601, 0.7869], ["O", 0.982, 0.3009, 0.7067], ["O", 0.8065, 0.7174, 0.7523], ["O", 0.3586, 0.2007, 0.9634], ["Zr", 0.0254, 0.3571, 0.8657], ["Mg", 0.8747, 0.8905, 0.7818], ["O", 0.6389, 0.664, 0.6982], ["Zr", 0.3133, 0.9864, 0.8629], ["Mg", 0.7057, 0.5689, 0.7852], ["Mg", 0.6338, 0.6437, 0.8433], ["O", 0.1078, 0.4833, 0.822], ["O", 0.4795, 0.4613, 0.7829], ["Mg", 0.2598, 0.6971, 0.8311], ["O", 0.8449, 0.353, 0.8461], ["O", 0.5033, 0.3997, 0.8477], ["Mg", 0.3219, 0.8551, 0.6754], ["O", 0.1661, 0.1625, 0.6999], ["O", 0.7386, 0.1271, 0.9053], ["Zr", 0.4305, 0.4795, 0.7397], ["O", 0.5058, 0.5079, 0.965], ["O", 0.9952, 0.4856, 0.6503], ["O", 0.3097, 0.0018, 0.7056], ["O", 0.3335, 0.2669, 0.9098], ["Zr", 0.1693, 0.0432, 0.7346], ["O", 0.6794, 0.3506, 0.6521], ["O", 0.176, 0.8203, 0.8311], ["Zr", 0.3417, 0.8442, 0.9342], ["Mg", 0.7675, 0.9889, 0.9337], ["Zr", 0.0374, 0.1984, 0.6752], ["Mg", 0.8593, 0.3676, 0.6802], ["Zr", 0.3108, 0.9392, 0.7858], ["O", 0.8246, 0.1634, 0.962], ["Mg", 0.1342, 0.4702, 0.7284], ["O", 0.503, 0.9988, 0.6493], ["O", 0.4892, 0.9889, 0.9627], ["O", 0.1177, 0.8727, 0.7652], ["Zr", 0.2866, 0.4629, 0.8043], ["Zr", 0.8038, 0.3054, 0.9328], ["O", 0.1552, 0.6619, 0.7304], ["Mg", 0.1866, 0.1801, 0.9428], ["O", 0.6799, 0.3823, 0.9056], ["O", 0.6345, 0.9949, 0.8226], ["O", 0.1689, 0.3397, 0.9616], ["O", 0.3465, 0.0867, 0.8178], ["Mg", 0.4548, 0.2862, 0.8033], ["O", 0.6958, 0.8398, 0.8644], ["O", 0.3335, 0.6869, 0.6479], ["Mg", 0.5256, 0.6803, 0.9439], ["O", 0.3485, 0.1472, 0.7607], ["O", 0.8338, 0.1657, 0.651], ["Zr", 0.6544, 0.0105, 0.6794]]}, "structure_after_r2scan": {"lattice_angstrom": [[9.228, 5.328, 0.0], [-9.228, 5.328, 0.0], [0.0, 0.0, 44.724]], "sites_fractional": [["Si", 0.9974, 0.4965, 0.6154], ["Si", 0.1659, 0.8337, 0.6132], ["Si", 0.9998, 0.0, 0.6123], ["Si", 0.1673, 0.3344, 0.6111], ["Si", 0.3294, 0.6688, 0.6112], ["Si", 0.3336, 0.1677, 0.6134], ["Si", 0.4998, 0.4987, 0.6119], ["Si", 0.6637, 0.8322, 0.6126], ["Si", 0.4975, 0.9998, 0.6123], ["Si", 0.6676, 0.3359, 0.614], ["Si", 0.8304, 0.6645, 0.6141], ["Si", 0.8334, 0.1671, 0.6126], ["C", 0.162, 0.665, 0.5992], ["C", 0.3327, 0.0001, 0.5985], ["C", 0.1656, 0.1662, 0.5983], ["C", 0.334, 0.502, 0.5987], ["C", 0.4993, 0.834, 0.5982], ["C", 0.501, 0.3337, 0.599], ["C", 0.6658, 0.667, 0.5989], ["C", 0.8318, 0.9994, 0.5994], ["C", 0.6667, 0.1679, 0.5999], ["C", 0.8332, 0.5005, 0.5997], ["C", 0.9977, 0.8323, 0.5997], ["C", 0.9987, 0.3323, 0.5987], ["Si", 0.1651, 0.6661, 0.5568], ["Si", 0.3332, 0.9999, 0.5566], ["Si", 0.1662, 0.1661, 0.5564], ["Si", 0.3336, 0.5004, 0.5563], ["Si", 0.4998, 0.8334, 0.5562], ["Si", 0.5005, 0.3333, 0.5567], ["Si", 0.6666, 0.6666, 0.5566], ["Si", 0.8332, 0.9999, 0.5566], ["Si", 0.6668, 0.1674, 0.5568], ["Si", 0.8335, 0.5003, 0.5572], ["Si", 0.9995, 0.8328, 0.5569], ["Si", 0.9993, 0.3331, 0.5566], ["C", 0.1667, 0.5, 0.5425], ["C", 0.3333, 0.8333, 0.5425], ["C", 0.1667, 1.0, 0.5425], ["C", 0.3333, 0.3333, 0.5425], ["C", 0.5, 0.6667, 0.5425], ["C", 0.5, 0.1667, 0.5425], ["C", 0.6667, 0.5, 0.5425], ["C", 0.8333, 0.8333, 0.5425], ["C", 0.6667, 1.0, 0.5425], ["C", 0.8333, 0.3333, 0.5425], ["C", 0.0, 0.6667, 0.5425], ["C", 0.0, 0.1667, 0.5425], ["Si", 0.1667, 0.5, 0.5001], ["Si", 0.3333, 0.8333, 0.5001], ["Si", 0.1667, 1.0, 0.5001], ["Si", 0.3333, 0.3333, 0.5001], ["Si", 0.5, 0.6667, 0.5001], ["Si", 0.5, 0.1667, 0.5001], ["Si", 0.6667, 0.5, 0.5001], ["Si", 0.8333, 0.8333, 0.5001], ["Si", 0.6667, 1.0, 0.5001], ["Si", 0.8333, 0.3333, 0.5001], ["Si", 0.0, 0.6667, 0.5001], ["Si", 0.0, 0.1667, 0.5001], ["C", 0.1667, 0.6667, 0.486], ["C", 0.3333, 0.0, 0.486], ["C", 0.1667, 0.1667, 0.486], ["C", 0.3333, 0.5, 0.486], ["C", 0.5, 0.8333, 0.486], ["C", 0.5, 0.3333, 0.486], ["C", 0.6667, 0.6667, 0.486], ["C", 0.8333, 0.0, 0.486], ["C", 0.6667, 0.1667, 0.486], ["C", 0.8333, 0.5, 0.486], ["C", 0.0, 0.8333, 0.486], ["C", 0.0, 0.3333, 0.486], ["Si", 0.1667, 0.6667, 0.4438], ["Si", 0.3333, 0.0, 0.4438], ["Si", 0.1667, 0.1667, 0.4438], ["Si", 0.3333, 0.5, 0.4438], ["Si", 0.5, 0.8333, 0.4438], ["Si", 0.5, 0.3333, 0.4438], ["Si", 0.6667, 0.6667, 0.4438], ["Si", 0.8333, 0.0, 0.4438], ["Si", 0.6667, 0.1667, 0.4438], ["Si", 0.8333, 0.5, 0.4438], ["Si", 0.0, 0.8333, 0.4438], ["Si", 0.0, 0.3333, 0.4438], ["C", 1.0, 0.5, 0.4299], ["C", 0.1667, 0.8333, 0.4299], ["C", 0.0, 0.0, 0.4299], ["C", 0.1667, 0.3333, 0.4299], ["C", 0.3333, 0.6667, 0.4299], ["C", 0.3333, 0.1667, 0.4299], ["C", 0.5, 0.5, 0.4299], ["C", 0.6667, 0.8333, 0.4299], ["C", 0.5, 1.0, 0.4299], ["C", 0.6667, 0.3333, 0.4299], ["C", 0.8333, 0.6667, 0.4299], ["C", 0.8333, 0.1667, 0.4299], ["Si", 1.0, 0.5, 0.3875], ["Si", 0.1667, 0.8333, 0.3875], ["Si", 0.0, 0.0, 0.3875], ["Si", 0.1667, 0.3333, 0.3875], ["Si", 0.3333, 0.6667, 0.3875], ["Si", 0.3333, 0.1667, 0.3875], ["Si", 0.5, 0.5, 0.3875], ["Si", 0.6667, 0.8333, 0.3875], ["Si", 0.5, 1.0, 0.3875], ["Si", 0.6667, 0.3333, 0.3875], ["Si", 0.8333, 0.6667, 0.3875], ["Si", 0.8333, 0.1667, 0.3875], ["C", 0.1667, 0.6667, 0.3734], ["C", 0.3333, 0.0, 0.3734], ["C", 0.1667, 0.1667, 0.3734], ["C", 0.3333, 0.5, 0.3734], ["C", 0.5, 0.8333, 0.3734], ["C", 0.5, 0.3333, 0.3734], ["C", 0.6667, 0.6667, 0.3734], ["C", 0.8333, 0.0, 0.3734], ["C", 0.6667, 0.1667, 0.3734], ["C", 0.8333, 0.5, 0.3734], ["C", 0.0, 0.8333, 0.3734], ["C", 0.0, 0.3333, 0.3734], ["H", 0.1667, 0.6667, 0.3495], ["H", 0.3333, 0.0, 0.3495], ["H", 0.1667, 0.1667, 0.3495], ["H", 0.3333, 0.5, 0.3495], ["H", 0.5, 0.8333, 0.3495], ["H", 0.5, 0.3333, 0.3495], ["H", 0.6667, 0.6667, 0.3495], ["H", 0.8333, 0.0, 0.3495], ["H", 0.6667, 0.1667, 0.3495], ["H", 0.8333, 0.5, 0.3495], ["H", 0.0, 0.8333, 0.3495], ["H", 0.0, 0.3333, 0.3495], ["Si", 0.9926, 0.4933, 0.9989], ["Si", 0.1663, 0.8314, 0.9993], ["Si", 0.0033, 0.0022, 0.0005], ["Si", 0.1667, 0.3332, 0.9992], ["Si", 0.334, 0.6651, 0.0004], ["Si", 0.339, 0.171, 0.0002], ["Si", 0.5022, 0.501, 0.0014], ["Si", 0.6703, 0.8346, 0.0003], ["Si", 0.4983, 0.9972, 0.9992], ["Si", 0.6654, 0.3322, 1.0], ["Si", 0.8326, 0.6659, 0.9982], ["Si", 0.8334, 0.1654, 0.0005], ["C", 0.1641, 0.6629, 0.0128], ["C", 0.3332, 0.9999, 0.0133], ["C", 0.1697, 0.1686, 0.0137], ["C", 0.3332, 0.4988, 0.0139], ["C", 0.5008, 0.8327, 0.0138], ["C", 0.5027, 0.3349, 0.0148], ["C", 0.6682, 0.6675, 0.0142], ["C", 0.8358, 0.001, 0.0142], ["C", 0.6656, 0.1649, 0.0134], ["C", 0.8315, 0.4989, 0.0134], ["C", 0.0009, 0.8333, 0.0133], ["C", 0.0, 0.332, 0.0139], ["Si", 0.1657, 0.6656, 0.0557], ["Si", 0.333, 0.9999, 0.0559], ["Si", 0.1672, 0.1671, 0.0561], ["Si", 0.333, 0.4996, 0.0562], ["Si", 0.5001, 0.8331, 0.0561], ["Si", 0.5008, 0.3337, 0.0566], ["Si", 0.6672, 0.6668, 0.0562], ["Si", 0.8338, 0.0001, 0.0564], ["Si", 0.6662, 0.1662, 0.056], ["Si", 0.8329, 0.4999, 0.0558], ["Si", 0.0001, 0.8331, 0.0558], ["Si", 0.0001, 0.3331, 0.0561], ["C", 0.1667, 0.5, 0.0703], ["C", 0.3333, 0.8333, 0.0703], ["C", 0.1667, 1.0, 0.0703], ["C", 0.3333, 0.3333, 0.0703], ["C", 0.5, 0.6667, 0.0703], ["C", 0.5, 0.1667, 0.0703], ["C", 0.6667, 0.5, 0.0703], ["C", 0.8333, 0.8333, 0.0703], ["C", 0.6667, 1.0, 0.0703], ["C", 0.8333, 0.3333, 0.0703], ["C", 0.0, 0.6667, 0.0703], ["C", 0.0, 0.1667, 0.0703], ["Si", 0.1667, 0.5, 0.1126], ["Si", 0.3333, 0.8333, 0.1126], ["Si", 0.1667, 1.0, 0.1126], ["Si", 0.3333, 0.3333, 0.1126], ["Si", 0.5, 0.6667, 0.1126], ["Si", 0.5, 0.1667, 0.1126], ["Si", 0.6667, 0.5, 0.1126], ["Si", 0.8333, 0.8333, 0.1126], ["Si", 0.6667, 1.0, 0.1126], ["Si", 0.8333, 0.3333, 0.1126], ["Si", 0.0, 0.6667, 0.1126], ["Si", 0.0, 0.1667, 0.1126], ["C", 0.1667, 0.6667, 0.1267], ["C", 0.3333, 0.0, 0.1267], ["C", 0.1667, 0.1667, 0.1267], ["C", 0.3333, 0.5, 0.1267], ["C", 0.5, 0.8333, 0.1267], ["C", 0.5, 0.3333, 0.1267], ["C", 0.6667, 0.6667, 0.1267], ["C", 0.8333, 0.0, 0.1267], ["C", 0.6667, 0.1667, 0.1267], ["C", 0.8333, 0.5, 0.1267], ["C", 0.0, 0.8333, 0.1267], ["C", 0.0, 0.3333, 0.1267], ["Si", 0.1667, 0.6667, 0.1689], ["Si", 0.3333, 0.0, 0.1689], ["Si", 0.1667, 0.1667, 0.1689], ["Si", 0.3333, 0.5, 0.1689], ["Si", 0.5, 0.8333, 0.1689], ["Si", 0.5, 0.3333, 0.1689], ["Si", 0.6667, 0.6667, 0.1689], ["Si", 0.8333, 0.0, 0.1689], ["Si", 0.6667, 0.1667, 0.1689], ["Si", 0.8333, 0.5, 0.1689], ["Si", 0.0, 0.8333, 0.1689], ["Si", 0.0, 0.3333, 0.1689], ["C", 1.0, 0.5, 0.1828], ["C", 0.1667, 0.8333, 0.1828], ["C", 0.0, 0.0, 0.1828], ["C", 0.1667, 0.3333, 0.1828], ["C", 0.3333, 0.6667, 0.1828], ["C", 0.3333, 0.1667, 0.1828], ["C", 0.5, 0.5, 0.1828], ["C", 0.6667, 0.8333, 0.1828], ["C", 0.5, 1.0, 0.1828], ["C", 0.6667, 0.3333, 0.1828], ["C", 0.8333, 0.6667, 0.1828], ["C", 0.8333, 0.1667, 0.1828], ["Si", 1.0, 0.5, 0.2252], ["Si", 0.1667, 0.8333, 0.2252], ["Si", 0.0, 0.0, 0.2252], ["Si", 0.1667, 0.3333, 0.2252], ["Si", 0.3333, 0.6667, 0.2252], ["Si", 0.3333, 0.1667, 0.2252], ["Si", 0.5, 0.5, 0.2252], ["Si", 0.6667, 0.8333, 0.2252], ["Si", 0.5, 1.0, 0.2252], ["Si", 0.6667, 0.3333, 0.2252], ["Si", 0.8333, 0.6667, 0.2252], ["Si", 0.8333, 0.1667, 0.2252], ["C", 0.1667, 0.6667, 0.2393], ["C", 0.3333, 0.0, 0.2393], ["C", 0.1667, 0.1667, 0.2393], ["C", 0.3333, 0.5, 0.2393], ["C", 0.5, 0.8333, 0.2393], ["C", 0.5, 0.3333, 0.2393], ["C", 0.6667, 0.6667, 0.2393], ["C", 0.8333, 0.0, 0.2393], ["C", 0.6667, 0.1667, 0.2393], ["C", 0.8333, 0.5, 0.2393], ["C", 0.0, 0.8333, 0.2393], ["C", 0.0, 0.3333, 0.2393], ["H", 0.1667, 0.6667, 0.2632], ["H", 0.3333, 0.0, 0.2632], ["H", 0.1667, 0.1667, 0.2632], ["H", 0.3333, 0.5, 0.2632], ["H", 0.5, 0.8333, 0.2632], ["H", 0.5, 0.3333, 0.2632], ["H", 0.6667, 0.6667, 0.2632], ["H", 0.8333, 0.0, 0.2632], ["H", 0.6667, 0.1667, 0.2632], ["H", 0.8333, 0.5, 0.2632], ["H", 0.0, 0.8333, 0.2632], ["H", 0.0, 0.3333, 0.2632], ["Zr", 0.5685, 0.81, 0.7964], ["O", 0.5135, 0.8226, 0.9109], ["O", 0.7392, 0.9347, 0.7652], ["O", 0.5044, 0.5043, 0.6494], ["Mg", 0.9645, 0.7036, 0.8248], ["Zr", 0.9727, 0.6758, 0.7343], ["O", 0.9385, 0.1295, 0.8606], ["O", 0.6568, 0.3246, 0.9626], ["Zr", 0.3904, 0.6286, 0.8836], ["O", 0.33, 0.1695, 0.6488], ["O", 0.9325, 0.922, 0.9106], ["O", 0.1663, 0.0482, 0.8626], ["O", 0.6722, 0.1668, 0.7043], ["O", 0.0233, 0.0571, 0.762], ["Mg", 0.2969, 0.2719, 0.8672], ["O", 0.394, 0.8144, 0.8612], ["O", 0.32, 0.5078, 0.7045], ["O", 0.0054, 0.8422, 0.7081], ["O", 0.998, 0.0018, 0.6505], ["Mg", 0.1402, 0.4806, 0.9401], ["O", 0.9734, 0.4659, 0.9622], ["O", 0.1666, 0.8262, 0.962], ["O", 0.2362, 0.2573, 0.8187], ["O", 0.2284, 0.4144, 0.8715], ["O", 0.4691, 0.9657, 0.7545], ["O", 0.684, 0.7111, 0.8053], ["O", 0.4768, 0.8246, 0.6979], ["Mg", 0.1881, 0.0126, 0.6711], ["O", 0.1711, 0.8434, 0.6495], ["Mg", 0.1496, 0.0522, 0.8181], ["Zr", 0.8676, 0.383, 0.801], ["O", 0.261, 0.9132, 0.9049], ["O", 0.2255, 0.4088, 0.7596], ["O", 0.3352, 0.6617, 0.9631], ["Zr", 0.6627, 0.3553, 0.8597], ["O", 0.5294, 0.1109, 0.8661], ["O", 0.1691, 0.3361, 0.6478], ["Mg", 0.9936, 0.8316, 0.9428], ["O", 0.9592, 0.886, 0.8229], ["O", 0.504, 0.5541, 0.9064], ["O", 0.503, 0.6789, 0.7507], ["O", 0.8372, 0.6712, 0.9624], ["O", 0.679, 0.8403, 0.9639], ["Zr", 0.6606, 0.4825, 0.6814], ["Mg", 0.3762, 0.7628, 0.7386], ["Mg", 0.8447, 0.8285, 0.6757], ["O", 0.979, 0.3758, 0.9075], ["O", 0.663, 0.3465, 0.8029], ["Mg", 0.6989, 0.7864, 0.7327], ["O", 0.4213, 0.6139, 0.8318], ["O", 0.8137, 0.9807, 0.7038], ["O", 0.791, 0.5743, 0.8495], ["O", 0.345, 0.7458, 0.79], ["O", 0.8872, 0.2667, 0.7694], ["O", 0.2397, 0.6278, 0.9092], ["Mg", 0.4923, 0.1329, 0.7268], ["O", 0.0104, 0.0111, 0.9633], ["Zr", 0.6175, 0.9704, 0.872], ["Zr", 0.4604, 0.6405, 0.6745], ["Zr", 0.9256, 0.942, 0.8674], ["O", 0.6595, 0.8325, 0.6502], ["Zr", 0.5055, 0.366, 0.9327], ["O", 0.5195, 0.3698, 0.7157], ["O", 0.8141, 0.661, 0.6509], ["Zr", 0.8917, 0.1183, 0.7441], ["O", 0.8343, 0.5086, 0.7061], ["O", 0.9201, 0.5796, 0.787], ["O", 0.9778, 0.2884, 0.7081], ["O", 0.8045, 0.6999, 0.7535], ["O", 0.354, 0.1956, 0.9638], ["Zr", 0.0155, 0.3374, 0.8661], ["Mg", 0.8711, 0.8648, 0.7837], ["O", 0.6449, 0.6617, 0.6975], ["Zr", 0.3089, 0.9637, 0.8624], ["Mg", 0.6988, 0.5479, 0.7856], ["Mg", 0.631, 0.624, 0.8458], ["O", 0.1021, 0.464, 0.8219], ["O", 0.4726, 0.4449, 0.7825], ["Mg", 0.2571, 0.6799, 0.8292], ["O", 0.8368, 0.3296, 0.8458], ["O", 0.496, 0.3775, 0.8481], ["Mg", 0.3206, 0.8474, 0.6743], ["O", 0.1469, 0.1472, 0.7026], ["O", 0.7401, 0.1048, 0.9073], ["Zr", 0.4256, 0.4666, 0.7393], ["O", 0.5062, 0.5051, 0.9644], ["O", 0.9889, 0.4767, 0.6509], ["O", 0.3061, 0.9945, 0.7047], ["O", 0.3271, 0.2547, 0.91], ["Zr", 0.1734, 0.0272, 0.7346], ["O", 0.6748, 0.346, 0.6513], ["O", 0.1712, 0.8003, 0.8316], ["Zr", 0.3393, 0.833, 0.9345], ["Mg", 0.8201, 0.9956, 0.9385], ["Zr", 0.0333, 0.1933, 0.6748], ["Mg", 0.8497, 0.3532, 0.6808], ["Zr", 0.3198, 0.9291, 0.7846], ["O", 0.8286, 0.1611, 0.9634], ["Mg", 0.138, 0.4639, 0.726], ["O", 0.5005, 0.9927, 0.6493], ["O", 0.4839, 0.9831, 0.9626], ["O", 0.1246, 0.8581, 0.765], ["Zr", 0.2786, 0.4405, 0.8037], ["Zr", 0.7957, 0.2887, 0.9332], ["O", 0.155, 0.652, 0.7301], ["Mg", 0.1832, 0.174, 0.943], ["O", 0.6675, 0.358, 0.9055], ["O", 0.6283, 0.966, 0.8248], ["O", 0.1658, 0.3328, 0.9621], ["O", 0.348, 0.069, 0.8175], ["Mg", 0.4478, 0.2685, 0.8026], ["O", 0.7005, 0.8236, 0.8664], ["O", 0.3327, 0.6803, 0.6482], ["Mg", 0.532, 0.6804, 0.9422], ["O", 0.3522, 0.1368, 0.7605], ["O", 0.8333, 0.1592, 0.6511], ["Zr", 0.6526, 0.0085, 0.6796]]}, "definitions": "The barrier for holes is the channel's valence edge less the insulator's, and that for electrons is the insulator's conduction edge less the channel's. By our own rule, the glass's valence edge passes over one filled level for every 20 anions, which in oxides usually puts it 0.2 to 0.7 eV under the highest, and with nitrogen can put it further. Its conduction edge passes over up to as many empty levels that are spread over fewer than ten atoms.", "notes_on_the_results": {"known_limit": "Against 12 measured cases on GaN and SiC, ten of this method's conduction edges were within about 0.8 eV, as often high as low. MgO's was about 3 eV too low, and that of an oxide of Al and Ti 1.5 eV too high. So a change in the barrier for electrons between insulators was no better than predicting none. "}, "run_times": ["r²SCAN and HSE06 on the channel's crystal (8 atoms): 8 s on 16 vCPUs (Intel Xeon).", "melt, quench and vibrations of the glass with PET-MAD, 6 runs (110 atoms): 1,913 to 2,056 s each on 4 vCPUs (AMD EPYC).", "r²SCAN relaxation of the glass in the DFT code, 6 runs (110 atoms): 125 to 583 s each on 16 vCPUs (AMD EPYC).", "levels of the glass in the DFT code, once with HSE06 and twice with dielectric-dependent PBE0, 6 runs (110 atoms): 225 to 669 s each on 16 vCPUs (AMD EPYC).", "melt and quench of the insulator on the channel with PET-MAD, 10 runs (285 atoms): 1,089 to 1,690 s each on 16 vCPUs (AMD EPYC, Intel Xeon).", "r²SCAN relaxation of the stack in the DFT code, 10 runs (381 atoms): 170 to 395 s each on 16 vCPUs (AMD EPYC, Intel Xeon)."]}